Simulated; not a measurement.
{"formula": "Mg2PdO4", "space_group": "Imma", "property": "electronic permittivity and Born charges", "method": {"name": "HSE06 perturbation theory, with the ions held, on the structure from r²SCAN", "program": "dft", "known_error": "In our tests of HSE06 on 19 crystals without moments, the electronic permittivity was typically 2% from the measured one, and at worst 35% too low."}, "notes": ["The indices and the reflectance, at normal incidence, hold well below the gap and above the vibrations, and the polarisability is by Clausius and Mossotti's relation. A single permittivity is a mean over directions, and the single index and the reflectance follow from the mean electronic permittivity. The principal indices are listed lowest first, and the birefringence is their spread.", "Tensors have x along a and y in the plane of a and b, and a Born tensor is that of the atom at its site's listed position, with a row for each direction of the field. An element's sites are numbered in the structure's order.", "The structure's stability wasn't tested in HSE06."], "caution": "Some of these results are doubtful; see the notes after them.", "structure": {"cell": {"a": 5.928, "b": 6.043, "c": 8.519}, "sites": [["Mg", "4c", 0.25, 0.25, 0.25], ["Mg", "4e", 0, 0.25, 0.6425], ["Pd", "4a", 0, 0, 0], ["O", "8h", 0, 0.0194, 0.2355], ["O", "8i", 0.2265, 0.25, 0.0029]], "relaxed_in": "r²SCAN", "starting_structure": "a calculated one, made by putting other elements into a structure from the Materials Project or the Crystallography Open Database and relaxing it with the learned potential PET-OMat"}, "values": {"electronic_permittivity": 4.58, "refractive_index": 2.14, "principal_refractive_indices": [1.882, 2.115, 2.394], "birefringence": 0.512, "reflectance_below_the_gap": 0.132, "electronic_polarisability_Å3_per_formula_unit": 9.91, "electronic_permittivity_tensor": [[3.54, 0, 0], [0, 5.73, 0], [0, 0, 4.47]], "born_charges_e": [{"site": "Mg1", "mean": 1.92, "tensor": [[1.99, 0, 0.84], [0, 1.92, 0], [1.44, 0, 1.86]]}, {"site": "Mg2", "mean": 2.24, "tensor": [[2.65, 0, 0], [0, 1.67, 0], [0, 0, 2.4]]}, {"site": "Pd", "mean": 2.93, "tensor": [[1.41, 0, 0], [0, 4.86, 0.17], [0, 0.19, 2.51]]}, {"site": "O1", "mean": -1.72, "tensor": [[-1.27, 0, 0], [0, -1.37, -0.12], [0, 0.13, -2.52]]}, {"site": "O2", "mean": -1.82, "tensor": [[-1.75, 0, 0.13], [0, -2.86, 0], [-0.05, 0, -0.87]]}]}, "ground_state": {"method": "r²SCAN", "program": "dft", "energy_above_hull_meV_per_atom": 17, "magnetic_order": "none"}, "notes_on_the_results": {"notes": ["Where the gap without exact exchange is narrow or closed, as it is here, HSE06's electronic permittivity can be far off.", "The remaining notes are on the crystal's structure and ground state.", "The crystal lies 17 meV per atom above another structure of this formula, one built by analogy with a form of Ni₂PdO₄, in space group Cmmm.", "In our tests on compounds of Rh, Ir, Pd, Pt or Au with oxygen or a halogen, so narrow a gap in r²SCAN was typically 45 to 65% narrower than HSE06's, which may itself be too wide."]}, "run_times": {"this_property": ["HSE06 single point (14 atoms, 4×4×4 k-mesh): 14 s on 16 vCPUs (AMD EPYC).", "HSE06 DFPT permittivity and Born charges with their ground state (14 atoms, 4×4×4 k-mesh, further k-points of its own for the field's response): 1.8 min on 16 vCPUs (Intel Xeon).", "Together these used 33 vCPU-minutes."]}}